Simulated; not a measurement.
{"formula": "Ca2MgPt4Ge3", "space_group": "P-4m2", "property": "orbital make-up of the electronic states", "method": {"name": "r²SCAN, with Löwdin's projections of the states", "program": "our DFT code", "known_error": "In our tests on 61 crystals, our DFT code and VASP agreed within 0.05 eV on a centre and 1 point on a share nine times in ten, but another choice of orbitals often changes a share by 10 to 60% of itself, and typically moves a centre by 0.1 eV, or by 0.3 for an early metal's d and 0.7 for a metal's p."}, "notes": ["Our DFT code projects the states on free atoms' orbitals, made orthogonal by Löwdin's method, and our own script averages over energy, so counts and shares are approximate.", "A shell's centre is the mean energy of the middle 80% of its filled states, over all its element's atoms, and its marks are the means around their 10% and 90% points. Its count includes its share of the bonds, so a formally empty shell has one too.", "Energies are from the Fermi level, and states are counted down to −12 eV, or −17 for Ge 4s and Ge 4p. A shell may have gaps between its marks, so its centre is a mean and needn't be a level. Weight in a distant band can pull a mark far out, and the centre too.", "Densities of states are of both spins, and are converged to about 5%, except beside narrow peaks and in dips. Those at the Fermi level are averaged over about 0.1 eV, so beside a steep edge they take in its tail.", "The rest of the states lies in shells that aren't named, such as most elements' outer s, or in no orbital, as between the atoms. Most metals' empty p shells aren't projected on, so their neighbours' counts and shares take in part of that weight.", "The empty d shell of Ca is projected on for the shares, and not for the counts.", "The d shell of Ca is wide enough to take in part of the neighbours' states, so its weight at the Fermi level can be too high.", "These states are calculated without spin–orbit coupling, which would split Pt 5d."], "structure": {"cell": {"a": 4.182, "c": 10.791}, "sites": [["Ca", "2g", 0, 0.5, 0.2561], ["Mg", "1a", 0, 0, 0], ["Pt", "1c", 0.5, 0.5, 0.5], ["Pt", "1d", 0, 0, 0.5], ["Pt", "2g", 0, 0.5, 0.8569], ["Ge", "1b", 0.5, 0.5, 0], ["Ge", "2g", 0, 0.5, 0.6313]], "relaxed_in": "r²SCAN", "starting_structure": "a calculated one from the Alexandria database"}, "values": {"filled_shells": {"Pt 5d": {"electrons_per_atom": 9.1, "centre_eV": -3.81, "lower_mark_eV": -5.6, "upper_mark_eV": -2.2}, "Ge 4s": {"electrons_per_atom": 1.6, "centre_eV": -9.28, "lower_mark_eV": -10.9, "upper_mark_eV": -2.6}, "Ge 4p": {"electrons_per_atom": 3.2, "centre_eV": -3.86, "lower_mark_eV": -6.3, "upper_mark_eV": -0.6}}, "states_at_the_fermi_level_per_eV_per_atom": 0.56, "mean_states_per_eV_per_atom_in_ranges_from_the_fermi_level": {"−1.5 to 0 eV": 0.38, "−0.3 to 0 eV": 0.55, "0 to 0.3 eV": 0.52, "0 to 1.5 eV": 0.41}, "shares_at_the_fermi_level_percent": {"Pt 5d": 35, "Ge 4p": 33, "Ca 3d": 14, "Ge 4s": 2, "the rest": 16}, "states_at_the_fermi_level_per_eV_per_atom_of_its_element": {"Ca 3d": 0.39, "Pt 5d": 0.49, "Ge 4s": 0.044, "Ge 4p": 0.61}}, "ground_state": {"method": "r²SCAN", "program": "our DFT code", "energy_above_hull_meV_per_atom": 23, "magnetic_order": "none"}, "notes_on_the_results": {"notes": ["Within 1.5 eV of the Fermi level the density of states, per eV and atom and averaged over about 0.1 eV, is highest (0.58) at −0.10 eV. It stays above half of that from −1.53 to +1.38 eV, which reaches beyond those 1.5 eV. Within 1.5 eV of the Fermi level it is lowest (0.26) at the upper end of that range."]}, "run_times": {"this_property": ["Our DFT code, r²SCAN single point with density of states, 2 runs (10 atoms, 324 k-points, 1,536-point k-mesh for the density of states): 30 to 31 s each on 16 vCPUs (AMD EPYC).", "Of these, the runs added for the analysis of the shells (methods run: r²SCAN) used 8.3 vCPU-minutes.", "Of these, the runs added for the analysis of the Fermi level (methods run: r²SCAN) used 8.0 vCPU-minutes.", "A calculation may also rest on runs that weren't added for it."]}}